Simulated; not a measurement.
{"series": "HfBr3*, on the clean faces of conductors", "what_changes": "the face", "about": "These values are gathered from the members' own records, and the series may have further members that aren't given here. A pair of members is compared in the methods that have both. The methods disagree on it if two put it in opposite orders, each by more than any stated margin, and it's otherwise too close to tell if one is within that margin. Signs are counted likewise. A percentage is null where the mean size is within the margin. Agreement between methods doesn't show that they're right.", "quantities": [{"quantity": "the energy of HfBr3(g) → HfBr3*, in eV", "methods_and_checks": ["Plane-wave PAW DFT. rev-vdW-DF2 made the structures and vibrations, from starts that learned potentials proposed, and r²SCAN+rVV10, optB88-vdW and RPBE are single points on those structures. optB88-vdW is close kin to rev-vdW-DF2, so their agreement shows little, and RPBE has no dispersion, so it binds large fragments too weakly. A star marks what is adsorbed. Each fragment is alone in its cell on a clean face, where a film that grows is crowded and rough. Energies are electronic, with no zero-point energy unless they say so. Against 9 binding energies of H, O and small molecules on Ru, Rh and Ir, derived from measurements, the mean absolute error was 0.33 eV (29% of the mean size) in rev-vdW-DF2, 0.49 (43%) in r²SCAN+rVV10, 0.33 (29%) in optB88-vdW and 0.29 (25%) in RPBE. In rev-vdW-DF2, all of them were too strong. RPBE's error is mostly that of NH₃ and two alkanes, which it binds too weakly or not at all. In rev-vdW-DF2, 7 differences between them of over 0.2 eV (0.61 on average) were 25% off, and 100% had the right sign. So rev-vdW-DF2 missed our pass mark (0.2 eV and 25%, with differences under 50% off and 85% right in sign). Trends between faces are barely tested. No measured case had a halogen, a precursor or a large ligand, or was on Mo or a compound. In all 26 whole reactions that were checked against tabulated enthalpies (of metal halides, carbonyls and RuO₄), all four methods put the way from the gaseous precursor to the film too far uphill, by a mean 1.6 to 1.9 eV a molecule (47% to 57% of the mean size). Their spread doesn't show this error, and how it's shared among the steps is unknown."], "members": [{"member": "HfN(100)", "rev-vdW-DF2": -4.22, "r²SCAN+rVV10": -4.75, "optB88-vdW": -4.35, "RPBE": -2.66}, {"member": "HfSi(210)", "rev-vdW-DF2": -4.02, "r²SCAN+rVV10": -4.14, "optB88-vdW": -3.98, "RPBE": -2.55}], "agreement": {"margin": 0.05, "all methods but RPBE": {"on_each_member's_sign": {"agree": 2, "disagree": 0}, "on_each_pair's_order": {"agree": 1, "disagree": 0}}, "all methods": {"on_each_member's_sign": {"agree": 2, "disagree": 0}, "on_each_pair's_order": {"agree": 1, "disagree": 0}}, "r²SCAN+rVV10 against rev-vdW-DF2": {"on_each_member's_sign": {"agree": 2, "disagree": 0}, "on_each_pair's_order": {"agree": 1, "disagree": 0}, "mean_difference": -0.325, "mean_absolute_difference_as_percent_of_the_mean_size": 7.9, "mean_absolute_difference_in_changes_between_members_as_percent_of_their_mean_size": 205.0}, "optB88-vdW against rev-vdW-DF2": {"on_each_member's_sign": {"agree": 2, "disagree": 0}, "on_each_pair's_order": {"agree": 1, "disagree": 0}, "mean_difference": -0.045, "mean_absolute_difference_as_percent_of_the_mean_size": 2.1, "mean_absolute_difference_in_changes_between_members_as_percent_of_their_mean_size": 85.0}, "RPBE against rev-vdW-DF2": {"on_each_member's_sign": {"agree": 2, "disagree": 0}, "on_each_pair's_order": {"agree": 1, "disagree": 0}, "mean_difference": 1.51, "mean_absolute_difference_as_percent_of_the_mean_size": 36.8, "mean_absolute_difference_in_changes_between_members_as_percent_of_their_mean_size": 45.0}}}]}